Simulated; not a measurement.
{"property": "XPS core-level shifts at a defect", "host": "Hf₀.₅Zr₀.₅O₂ in hafnia's polar orthorhombic form, with Hf and Zr in alternate (001) planes", "formula": "HfZrO4", "space_group": "Pc", "defect": "Ta on a site of Hf next to a vacancy of O", "symbol": "Ta_Hf–v_O(+3)", "charge": 3, "series": ["Core-level shifts of Ta in Hf₀.₅Zr₀.₅O₂ in hafnia's polar orthorhombic form, with Hf and Zr in alternate (001) planes", "Core-level shifts of the host's atoms around a guest on a site of Hf next to a vacancy of O in Hf₀.₅Zr₀.₅O₂ in hafnia's polar orthorhombic form, with Hf and Zr in alternate (001) planes"], "method": "Every value is calculated by DFT, and not measured, in the plane-wave PAW program VASP 6.6.1. The cell has 144 sites, on a lattice from r²SCAN in our DFT code, with one mean-value k-point, a cutoff of 410 eV and the PAW files Hf_sv_GW, O, Ta_pv and Zr_sv. The start is the lowest state of this charge in an earlier search of many sites, shapes and spins, in r²SCAN and HSE06. Its relaxation is in the meta-GGA r²SCAN, as a closed shell. That state's bonds, charges and core levels are used to choose at most three atoms, within 5.5 Å of the defect. On that structure, r²SCAN, the screened hybrid HSE06 and the GGA PBEsol give each one's binding energy as the difference of two total energies (ΔSCF), without and with a whole core hole. Its electron leaves the cell, the valence electrons relax, and the atoms and the other core electrons are held. The hole has no spin, and there is no spin–orbit coupling. Such an energy holds a constant of the PAW file, so only its shift is given, from a reference in the same supercell. Our own code aligns each cell with the perfect one by its far atoms' core levels, and takes out the potential of a charged defect's images, as Kumagai and Oba's point charges (Phys. Rev. B 89, 195205) in the crystal's calculated static permittivity. Bader charges are from critic2, with the smooth valence density summed in the whole density's basins, so they can differ from all-electron ones. The warm-ups start from neutral atoms' density, which in a charged cell draws a harmless warning from VASP's mixer (BRMIX).", "definitions": "A positive shift is to a higher binding energy. It's that between two peaks of one sample, with one Fermi level, in the limit of few defects. A defect that moves the Fermi level also moves all the peaks together, which isn't counted. A charged defect's own potential is counted, with no screening by free carriers or by a nearby defect of the other sign. The initial-state part is from the Kohn–Sham core level in the ground state, and the screening part is the rest, which is negative where the electrons screen the hole better than at the reference. The final state is the one that an SCF with a closed shell reached, and there are no satellites, widths or intensities. Few atoms lie beside a dilute defect, so a shift doesn't show that its peak could be seen. A small v is a vacancy.", "lab_check": "This method missed its lab check, whose mark was a mean miss of 25%. On 36 shifts of a host's atom with one or two known bonds changed, r²SCAN's mean miss was 0.63 eV, or 56% of the measured shifts' mean size (59% in HSE06 and 52% in PBEsol). Of the 34 that were measured at 0.3 eV or more, it gave 33 the right sign and 1 almost no shift, but it gave the smaller shift of Si–H in silicon the wrong sign. All are lines of O, C, Si, Ge or As, so no metal's line was checked, and none was measured at a lone defect in a bulk crystal. They are of the same bond at a surface, at an interface or in a film, where its strain, screening and charge differ. Our shift was too large in 13 of the 14 where our defect was charged (mostly O–H), and too small in 15 of the 22 where it was neutral. On 6 shifts between two forms of a guest, mostly in heavily doped or implanted samples, r²SCAN's mean miss was 2.55 eV (89%), with every sign right. Most of that miss is from two shifts in SiO₂ between forms of opposite charge, which it made about 2.5 times too large.", "known_error": "In our tests in r²SCAN, a cell about twice as large moved 35 shifts at 16 charged defects by a mean 0.02 eV (1.5% of their mean size) and at most 0.08, and 12 shifts at 6 neutral ones by a mean 0.04 eV (6%) and at most 0.15, at a deep defect in silicon. A cutoff of 600 eV with harder PAW files for the light elements moved 20 shifts by a mean 0.01 eV (0.7%). Like atoms' core levels in the perfect cells differ by up to 0.04 eV, and mostly by under 0.01, so a shift of under 0.1 eV means little. Searching 61 defects again, with three times the random moves, found a lower state at 7 of their 183 stable charges (4%).", "notes": ["In our test on one pair of gas molecules, the frozen core of this PAW file for Ta made the Ta 4f shift 16% larger than all-electron ΔSCF's in PySCF."], "lines": [{"line": "Ta 4f", "atom": "Ta1", "which": "the defect's own Ta", "neighbours_in_r²SCAN": "6 O at 1.90 to 2.18 Å", "Bader_charge_in_r²SCAN_e": 2.92, "against": "the line of Ta_Hf(+1) in the same crystal", "shift_eV": {"r²SCAN": -0.03, "HSE06": -0.03, "PBEsol": -0.05}, "agreement_between_methods": "The three methods agree that it's within 0.1 eV of zero. They span 0.02 eV.", "parts_in_r²SCAN_eV": {"initial_state": -0.14, "screening": 0.11}, "alignment_and_images_included_in_r²SCAN_eV": 0.22, "reference_sites_in_r²SCAN": [{"neighbours": "7 O at 1.93 to 2.21 Å", "Bader_charge_e": 2.94}]}, {"line": "O 1s", "atom": "O2", "which": "the O whose bonds the defect changes most, or one of several such, which is on or near a site of its own, 1.9 Å from the nearest part of the defect", "neighbours_in_r²SCAN": "1 Ta at 1.90 Å, 1 Hf at 2.28 Å and 1 Zr at 2.28 Å", "Bader_charge_in_r²SCAN_e": -1.27, "against": "the line of O on the same kind of site in the perfect crystal", "shift_eV": {"r²SCAN": 1.06, "HSE06": 1.09, "PBEsol": 0.99}, "shift_from_the_mean_line_of_all_its_sites_eV": {"r²SCAN": 0.84, "HSE06": 0.85, "PBEsol": 0.77}, "agreement_between_methods": "The three methods agree on the sign. They span 0.10 eV, or 10% of their mean size.", "parts_in_r²SCAN_eV": {"initial_state": 1.21, "screening": -0.15}, "alignment_and_images_included_in_r²SCAN_eV": 0.3, "reference_sites_in_r²SCAN": [{"share": 0.25, "neighbours": "2 Hf at 2.12 to 2.24 Å and 2 Zr at 2.15 to 2.26 Å", "Bader_charge_e": -1.34, "shift_from_the_mean_eV": 0.21}, {"share": 0.25, "neighbours": "2 Hf at 2.13 to 2.25 Å and 2 Zr at 2.13 to 2.26 Å", "Bader_charge_e": -1.34, "shift_from_the_mean_eV": 0.23}, {"is_this_atom's": true, "share": 0.25, "neighbours": "2 Hf at 2.04 to 2.13 Å and 1 Zr at 2.17 Å", "Bader_charge_e": -1.32, "shift_from_the_mean_eV": -0.22}, {"share": 0.25, "neighbours": "2 Zr at 2.04 to 2.16 Å and 1 Hf at 2.13 Å", "Bader_charge_e": -1.32, "shift_from_the_mean_eV": -0.22}]}, {"line": "Zr 3d", "atom": "Zr8", "which": "the Zr whose bonds the defect changes most, or one of several such, which is on or near a site of its own, 2.3 Å from the nearest part of the defect", "neighbours_in_r²SCAN": "6 O at 2.02 to 2.24 Å", "Bader_charge_in_r²SCAN_e": 2.63, "against": "the line of Zr in the perfect crystal", "shift_eV": {"r²SCAN": 0.44, "HSE06": 0.46, "PBEsol": 0.41}, "agreement_between_methods": "The three methods agree on the sign. They span 0.05 eV, or 11% of their mean size.", "parts_in_r²SCAN_eV": {"initial_state": 0.44, "screening": 0.0}, "alignment_and_images_included_in_r²SCAN_eV": 0.28, "reference_sites_in_r²SCAN": [{"neighbours": "7 O at 2.04 to 2.26 Å", "Bader_charge_e": 2.67}]}], "structure_in_r²SCAN": {"shape": "One Ta lies on a 7-fold site of Hf, with 6 O at 1.90 to 2.18 Å. A 4-fold site of O is empty, 2.45 Å from the Ta. Of the host's other atoms, these have drawn together: Hf–O from 3.28 to 2.69 Å. The empty site of O is of kind 2 of 4, which has 2 Hf at 2.13 to 2.25 Å and 2 Zr at 2.13 to 2.26 Å in the perfect crystal.", "largest_force_eV_per_Å": 0.03, "triplet_above_the_closed_shell_at_this_structure_and_k_point_eV": 4.14, "nearest_and_most_shifted_atoms": {"columns": "atom, x, y and z (Å from the defect's middle), Bader charge (e), and initial-state shift (eV; Hf 4f, O 1s, Ta 4f and Zr 3d) from its own site in the perfect crystal, or for one of the defect's own atoms from its reference", "rows": ["Ta1 0.843 0.562 0.691 +2.92 -0.14", "O2 -0.194 1.886 -0.201 -1.27 +1.21", "O3 1.281 1.425 2.389 -1.28 +1.03", "O4 1.421 -0.701 -0.690 -1.29 +0.70", "O5 -0.616 -0.577 1.462 -1.33 +0.92", "O6 2.480 1.460 -0.068 -1.29 +0.74", "O7 2.036 -0.875 1.809 -1.34 +0.61", "Zr8 -2.326 0.525 -2.026 +2.63 +0.44", "O9 -0.646 -0.548 -2.984 -1.36 +0.52", "Zr10 0.456 -2.079 -1.972 +2.65 +0.33", "O11 -0.297 -2.832 -0.165 -1.33 +0.66", "Hf12 -2.078 -2.141 0.764 +2.65 +0.47", "O13 -3.305 -0.967 -0.674 -1.37 +0.57", "O14 -2.781 1.437 -0.184 -1.31 +0.54", "O15 -1.323 2.110 2.343 -1.32 +0.43", "O16 -1.333 -2.971 -2.726 -1.31 +0.37", "O17 -1.337 -2.918 2.477 -1.31 +0.64", "O18 -3.998 1.439 -2.727 -1.29 +0.67"]}, "references": {"Ta_Hf(+1)": "One Ta lies on a 7-fold site of Hf, with 7 O at 1.93 to 2.21 Å."}, "primitive_cell_Å": ["0.0000 5.0511 0.0000", "-0.0077 0.0000 5.0781", "5.2654 0.0000 -0.0080"], "supercell_matrix": [[-2, 1, -1], [1, -2, -1], [-1, -2, 1]], "nearest_image_Å": 12.5}, "run_times": ["r²SCAN relaxation in VASP, with core levels and a triplet's single point, 2 runs (143 to 144 atoms): 1,055 to 1,830 s each on 16 vCPUs (Intel Xeon).", "r²SCAN relaxation of the perfect cell in VASP, with core levels (144 atoms): 748 s on 16 vCPUs (AMD EPYC).", "r²SCAN single point in VASP, and its Bader charges in critic2, 3 runs (143 to 144 atoms): 243 to 354 s each on 16 vCPUs (AMD EPYC, Intel Xeon).", "r²SCAN single points without a core hole and with each, in VASP, from a semilocal warm-up, 4 runs (143 to 144 atoms): 470 to 1,440 s each on 16 vCPUs (AMD EPYC, Intel Xeon).", "HSE06 single point without a core hole, in VASP, from a semilocal warm-up, 3 runs (143 to 144 atoms): 1,276 to 1,555 s each on 16 vCPUs (AMD EPYC, Intel Xeon).", "HSE06 single point with a core hole, in VASP, from a semilocal warm-up, 9 runs (143 to 144 atoms): 953 to 2,096 s each on 16 vCPUs (AMD EPYC, Intel Xeon).", "PBEsol single points without a core hole and with each, in VASP, from a semilocal warm-up, 4 runs (143 to 144 atoms): 362 to 713 s each on 16 vCPUs (AMD EPYC, Intel Xeon).", "PBEsol single point without a core hole, in VASP, from a semilocal warm-up (144 atoms): 122 s on 16 vCPUs (AMD EPYC)."]}